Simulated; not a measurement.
{"film": "amorphous Ga–Zn oxide (Ga:Zn = 1:2)", "defect": "one F in place of an O", "series": "F atoms in place of O in amorphous Ga–Zn oxide (Ga:Zn = 1:2), from site to site", "method": "Plane-wave PAW DFT in our DFT code, at the one k-point (¼, ¼, ¼) and at the film's own fixed lattice. r²SCAN found the structures, with the middle of a smooth cutoff at 330 eV in the searches and then at 540 eV. HSE06, DD-PBE0 and HISS are single points at those structures, at 510 eV. DD-PBE0 has 1/ε∞ = 0.302 of exact exchange, by the film's calculated ε∞, and HISS is a double range-separated hybrid. An even number of electrons was relaxed without spin, and then tested for a lower magnetic state in r²SCAN, but not in the hybrids. \"HSE06, relaxed\" is no single point, but has each structure converged again in HSE06. At each charge DFT relaxed starting structures about the site. Where a first round of those gave a form of the wanted sort, with an even number of electrons, a learned potential proposed more. The lowest form of that sort was taken, which needn't be the lowest in the cell. Where hops were searched, it then settled, step by step, into any lower minimum that it reaches with its charge kept, either over less than 0.2 eV or, if that minimum is no hop away, by a way no higher than its lowest hop. The film wasn't annealed about it. At +1 it's the ion F⁻ at the chosen O's site, or within 2.5 Å of it. At −1, r²SCAN searched for a form that traps two further electrons on metals, of which one lies within 4.2 Å of that site or of the ion. Where there is none, or the level (+1/−1) lies over the conduction edge, it's a shallow donor as far as this search shows, and any such trap is at most metastable. Its starts had the ion at or beside its site, so that form and level are for an ion that has had no time to diffuse away. Parting into a neutral vacancy and a distant ion is often lower, and is estimated apart, where both were calculated. That adds the vacancy's formation energy to that of the added ion that is its cell's lowest in r²SCAN, with no interaction or barrier. Charge 0 wasn't searched, since all three traps of one electron that we tested gave it to the band in a larger cell. A formation energy has the Fermi level at the same method's conduction edge, counts F from ½F₂ and O from ½O₂ at rest, and has Kumagai and Oba's correction for a charge's images. A level (q/q′) is the Fermi level at which those charges' lowest forms tie. Unless they say otherwise, levels are counted from the same method's conduction edge in the perfect cell, with its atoms at rest, so a positive one is in the band. The valence edge is that cell's highest filled level, and a level under it means that the holes would rather be in the band. Two charges' forms may lie at different places, and what is calculated from both then includes the energy of that move. The edges are from a 2×2×2 mesh through Γ. Electrons that spread over more than a quarter of the atoms are the band's, and give no value. Atoms' charges and spins, lengths and harmonic wavenumbers are r²SCAN's, the last with all but the defect's own atoms held. A free energy adds the ideal gases, those atoms' modes and an O₂'s spin states, less the chosen O's three modes for each O of the film that those atoms include or replace, and no other change in the film's vibrations or edges. To see whether the glass itself had relaxed, each of r²SCAN's forms was undone and relaxed, which can miss a gain. A form one hop away wasn't, and may include one. It's the end of a hop that was recorded, and others may end lower. In, Ga and Zn count as bonded to O, F or N within 2.65, 2.35 and 2.5 Å, and to Cl within 0.35 more. Two anions are bonded within 2.1 Å, or 2.3 with Cl. A metal's count of O leaves out an added O₂. Its bond to O is broken or made if it passes that length by 0.15 Å on both sides. Coordinates are in Å from the middle of the defect's anions, or from the O that has most of a lone hole, as are a form's distances to the chosen site and to other forms. The film's change leaves out any atom that is added or taken out, with its bonds.", "film's_making": "The film is modelled by 7 cubic, periodic and stoichiometric cells of 156 atoms, with no surface and no hydrogen of their own. A learned potential cooled each from a melt, at 30 K/ps from 1,900 to 700 K, at no pressure. Most compositions were cooled more slowly, but those like this one then tend to crystallise. 1 more of this film's cells was dropped for beginning to crystallise. r²SCAN relaxed the cells to zero pressure, though a cube keeps a shear stress of about 1 GPa, and aged them: it put a vacancy (neutral, and +2) or a proton at each O, or a hydride beside each metal atom, relaxed, undid that and relaxed again, and kept any form that was over 0.04 eV lower with no O–O or metal–metal bond. A wider search can still find lower ones. A sputtered or ALD film isn't made so, and its structure may differ.", "known_errors": "At 30 sites of ten such defects in three compositions, r²SCAN's search was repeated with up to twice the starts and other random shakes. Of their 55 forms, 51 kept their energy within 0.05 eV. The other four differed by 0.3 to 0.5 eV (20 to 35% of r²SCAN's mean gap), two each way, so a search can miss a lower form. The two that fell were among the five traps beside F or Cl, so the level (+1/−1) may well be too high, there by 0.15 eV. In cells four times as large, relaxed again in r²SCAN at the lower cutoff and with no new search, 55 formation energies moved by 0.13 eV, and 39 levels by 0.12 (root mean squares; both about 9% of that gap). Those of charged added O, of two holes and of two trapped electrons moved by up to 0.5. At the same structures, 16 r²SCAN levels differed in VASP by 0.04 eV, and 47 formation energies by 0.08 (root mean squares; 3 and 6% of that gap). From each method's conduction edge, 27 two-electron levels of added O, and of N, F or Cl in an O's place, lay on average 0.60 eV higher in r²SCAN than in the RPA with G₀W₀'s edge, and 0.42 higher in HSE06 (20 and 14% of G₀W₀'s gap). DD-PBE0's and HISS's differed from the RPA's by 2 and 4% of it (root mean squares).", "lab_check": "No energy or level of this defect in an amorphous film was compared with a measurement, so those and their trends with composition are unchecked. In crystals, the enthalpies of making ZnF₂ and GaF₃ from their metals' oxides and F₂, with O₂ given off, were compared with measured ones, at 298 K and with r²SCAN's harmonic modes. HSE06's were 2.5% off (0.05 eV for each F; a root mean square), within our bar of 0.2 eV, r²SCAN's and DD-PBE0's 3%, and HISS's 6%. In crystalline In₂O₃ and ZnO, r²SCAN's search found no form that traps further electrons. That agrees with measured films of In₂O₃ and (Mg,Zn)O, in which F is a shallow donor, though most of their F gives no carrier. HSE06's gap of amorphous InGaZnO₄ is 21% under measured ones, and DD-PBE0's and HISS's are 8 to 9% over.", "cell": {"atoms": "Ga24 Zn48 O84", "side_Å": 12.67, "film's_density_g/cm³": 5.14}, "site": "cell 5, site 116 (Ga2Zn), an O that was chosen at random, apart from its cell's others", "that_O_in_the_perfect_film": {"its_metals_(and_how_many_O_each_has)": "Ga at 1.86 Å (4 O), Ga at 1.88 Å (5 O), Zn at 1.96 Å (4 O)", "Bader_charge_e": -1.31, "electron's_potential_energy_over_the_mean_at_O_eV": -0.17, "atoms_within_3.5_Å_of_it_xyz": "O 0.00 0.00 0.00; Ga -0.29 0.39 -1.79; Ga -0.68 -0.03 1.75; Zn 1.83 -0.17 0.69; O 1.02 -0.36 2.53; O 0.67 -1.07 -2.54; O 0.52 2.84 -0.42; O -2.11 0.11 -2.04; O -0.15 1.95 2.33; O -1.56 -1.79 2.15; Ga 1.15 2.75 1.31; O -2.35 0.64 2.18; Zn -0.75 -3.09 0.96; O 2.32 1.34 -1.97; O 3.17 -0.94 -0.42; O 2.63 1.59 1.42; O -1.51 -2.91 -0.91; Zn -2.81 -1.54 -1.24"}, "cell's_gap_eV": {"r²SCAN": 1.56, "HSE06": 2.77, "DD-PBE0": 3.98, "HISS": 3.66, "HSE06, relaxed": 2.79}, "calculated_static_permittivity_in_the_correction": 10.6, "charges": [{"charge": "+1", "starting_structures": "26", "it_is": "a fluoride ion", "its_anions": [{"atom": "F", "its_metals_(and_how_many_O_each_has)": "Ga at 1.95 Å (4 O), Zn at 2.12 Å (3 O)", "Bader_charge_e": -0.8}], "from_the_chosen_site_Å": 0.17, "film's_change": {"furthest_move": "O by 1.21 Å", "move_over_0.5_Å": "5 O and 4 Zn", "bonds_broken": "1 Ga–O and 4 Zn–O", "bonds_made": "1 Ga–O and 4 Zn–O"}, "atoms_within_3.5_Å_xyz": "F 0.00 0.00 0.00; Ga -0.48 -0.05 1.89; Zn 2.05 -0.09 0.53; Ga 0.05 0.59 -2.32; O 1.29 -0.44 2.27; Zn -2.26 -1.14 -1.08; O -1.79 0.39 -2.10; O 1.82 1.24 -1.98; O 0.78 -1.10 -2.66; O 0.63 2.93 -0.34; O -1.38 -1.75 2.05; O 0.02 1.92 2.42; O -2.17 0.65 2.15; O -1.34 -2.80 -0.97; Zn -0.58 -3.10 0.91; Ga 1.28 2.79 1.39; O 2.75 1.65 1.33; O 3.34 -0.79 -0.63", "its_own_atoms'_wavenumbers_cm⁻¹": [365, 255, 168], "formation_energy_eV": {"r²SCAN": -0.45, "HSE06": -0.12, "DD-PBE0": 0.4, "HISS": 0.27, "HSE06, relaxed": -0.11}, "of_which_the_images'_correction_in_r²SCAN_eV": 0.13, "to_add_for_a_free_energy_eV": {"against": "1 bar of F₂ and 0.2 bar of O₂"}}, {"charge": "−1", "starting_structures": "49, of which 29 shared their charge with a band, or had no bond to hold it", "it_is": "a fluoride ion, with two electrons trapped near it", "its_anions": [{"atom": "F", "its_metals_(and_how_many_O_each_has)": "Ga at 1.85 Å (4 O), Zn at 2.22 Å (2 O), Zn at 2.40 Å (3 O)", "Bader_charge_e": -0.8}], "trapped_electrons": {"of_the_highest_filled_level": "Zn with 2 O has 21% (and gains 0.53 e), Ga with 4 O has 17% (and gains 0.58 e)", "closest_of_those_metals": "Zn–Ga at 2.43 Å, against 2.73 in the perfect film"}, "from_the_chosen_site_Å": 0.57, "film's_change": {"furthest_move": "O by 1.54 Å", "move_over_0.5_Å": "3 O, 2 Zn and 2 Ga", "bonds_broken": "2 Zn–O", "bonds_made": "3 Zn–O"}, "atoms_within_3.5_Å_xyz": "F 0.00 0.00 0.00; Ga 0.13 0.33 -1.82; Zn 1.73 -0.58 1.25; Zn -1.99 -1.27 -0.42; O -1.78 -0.02 -1.83; Ga -0.24 -0.41 2.67; O 0.92 -1.32 -2.19; O 0.67 2.68 0.30; O 2.20 1.16 -1.47; O -1.17 -3.00 -0.32; O 3.21 -1.14 0.09; O -1.96 0.35 2.78; Ga 1.36 2.51 2.01", "its_own_atoms'_wavenumbers_cm⁻¹": [463, 208, 161], "trapped_electrons'_Kohn–Sham_level_from_the_conduction_edge_eV": {"r²SCAN": -0.77, "HSE06": -1.49, "DD-PBE0": -2.55, "HISS": -2.04, "HSE06, relaxed": -1.56}, "formation_energy_eV": {"r²SCAN": 0.93, "HSE06": 0.72, "DD-PBE0": 0.27, "HISS": 0.61, "HSE06, relaxed": 0.7}, "of_which_the_images'_correction_in_r²SCAN_eV": 0.09, "to_add_for_a_free_energy_eV": {"against": "1 bar of F₂ and 0.2 bar of O₂"}}], "between_the_charges'_forms_in_r²SCAN_Å": {"+1 and −1": 0.7}, "levels_from_the_conduction_edge_eV": {"(+1/−1)": {"r²SCAN": 0.69, "HSE06": 0.42, "DD-PBE0": -0.06, "HISS": 0.17, "HSE06, relaxed": 0.4}}, "stablest_of_these_charges_at_the_conduction_edge,_before_any_hop": {"r²SCAN": "+1", "HSE06": "+1", "DD-PBE0": "−1", "HISS": "+1", "HSE06, relaxed": "+1"}, "those_methods_agree_on_it": false, "formation_energy_of_this_site's_bare_vacancy,_before_any_settling_elsewhere,_by_charge_eV": {"+2": {"r²SCAN": 4.73, "HSE06": 5.18, "DD-PBE0": 6.32, "HISS": 6.27, "HSE06, relaxed": 5.19}, "0": {"r²SCAN": 4.24, "HSE06": 4.11, "DD-PBE0": 4.21, "HISS": 4.53, "HSE06, relaxed": 4.11}}, "energy_of_filling_it_from_½F₂,_with_electrons_at_the_conduction_edge_eV": {"from charge 0 to +1": {"r²SCAN": -4.69, "HSE06": -4.24, "DD-PBE0": -3.81, "HISS": -4.26, "HSE06, relaxed": -4.22}, "from charge +2 to +1": {"r²SCAN": -5.17, "HSE06": -5.3, "DD-PBE0": -5.92, "HISS": -6.0, "HSE06, relaxed": -5.31}}, "if_it_parts_into_that_vacancy_and_a_distant_ion": {"added_ions_compared_in_this_cell": 2, "formation_energy_of_the_lowest_at_−1_eV": {"r²SCAN": -3.81, "HSE06": -3.89, "DD-PBE0": -4.47, "HISS": -4.5, "HSE06, relaxed": -3.91}, "its_sum_with_the_neutral_vacancy's_eV": {"r²SCAN": 0.43, "HSE06": 0.22, "DD-PBE0": -0.26, "HISS": 0.04, "HSE06, relaxed": 0.2}, "that_sum_over_the_searched_form_at_−1_eV": {"r²SCAN": -0.5, "HSE06": -0.49, "DD-PBE0": -0.53, "HISS": -0.57, "HSE06, relaxed": -0.5}, "level_(+1/−1)_with_that_sum,_from_the_conduction_edge_eV": {"r²SCAN": 0.44, "HSE06": 0.17, "DD-PBE0": -0.33, "HISS": -0.12, "HSE06, relaxed": 0.16}}, "notes": ["At charge +1, this is the form into which it settled while its hops were searched, 0.18 eV under the first search's lowest in r²SCAN. ", "In r²SCAN, HSE06, HISS and relaxed HSE06 it's a shallow donor here, unless the ion can leave its site behind, and this form at −1 is at most metastable."], "note_on_the_runs": "A run of rough relaxations has up to four, with the time of all and the steps of the longest.", "run_times": ["rough r²SCAN relaxations of a search, in our DFT code, 39 runs (156 atoms): 55 to 1,901 s each on 4 vCPUs (AMD EPYC, AMD EPYC 9755, Intel Xeon).", "relaxations with a learned potential, and not DFT (156 atoms): 7 s on one shared H100.", "r²SCAN relaxation and single point, in our DFT code, 5 runs (156 atoms): 117 to 491 s each on 8 vCPUs (AMD EPYC, Intel Xeon).", "single points in HSE06, DD-PBE0, HISS, with the search for lower states, in our DFT code, 4 runs (156 atoms): 39 to 43 s each on one H100.", "HSE06 relaxation and single point, in our DFT code, 4 runs (156 atoms): 20 to 25 s each on one H100.", "r²SCAN force constants by finite differences, in our DFT code, 4 runs (156 atoms): 150 to 665 s each on 8 vCPUs (AMD EPYC, Intel Xeon).", "the molecule F₂ in each method, with its modes, in our DFT code (2 atoms): 195 s on 8 vCPUs (AMD EPYC).", "the molecule O₂ in each method, in our DFT code (2 atoms): 43 s on one H200.", "single points in r²SCAN, HSE06, DD-PBE0, HISS, with the search for lower states, in our DFT code (156 atoms): 116 s on one H100.", "single points in HSE06, with the search for lower states, in our DFT code (156 atoms): 42 s on one H100."]}